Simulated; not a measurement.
{"formula": "Pd8Ge2S", "space_group": "C2/m", "property": "plasma frequency and Fermi velocity", "method": {"name": "r²SCAN", "program": "The DFT code and BoltzTraP2 26.3.1", "known_error": "In our tests on 28 metals, its plasma frequencies missed the measured ones by 13% in the median and were mostly too high, most of all in the magnets Fe and FeSn, at 1.7 and 2.6 times the measured."}, "notes": ["BoltzTraP2 interpolated the bands from 2684 irreducible k-points. The sums over the Fermi surface are at 300 K, without spin–orbit coupling. The plasma frequency is Drude's, unscreened. All electrons are taken to have one mean free path λ, which isn't calculated. Correlations that make electrons heavier are left out."], "structure": {"cell": {"a": 14.748, "b": 4.12, "c": 5.733, "beta": 108.31}, "sites": [["Pd", "4i", 0.0924, 0, 0.4392], ["Pd", "4i", 0.1634, 0, 0.9623], ["Pd", "4i", 0.2942, 0, 0.6939], ["Pd", "4i", 0.4724, 0, 0.2205], ["Ge", "4i", 0.3202, 0, 0.3013], ["S", "2a", 0, 0, 0]], "relaxed_in": "r²SCAN", "starting_structure": "a calculated one from the Alexandria database"}, "values": {"plasma_frequency_eV": 3.81, "rms_fermi_velocity_1e5_m_per_s": 4.95, "resistivity_times_mean_free_path_1e-16_ohm_m2": 17.9, "lowest_plasma_frequency_eV": 2.96, "highest_plasma_frequency_eV": 4.45, "resistivity_times_mean_free_path_along_best_axis_1e-16_ohm_m2": 15.3, "resistivity_times_mean_free_path_along_worst_axis_1e-16_ohm_m2": 26.6}, "ground_state": {"method": "r²SCAN", "program": "dft", "energy_above_hull_meV_per_atom": 47, "magnetic_order": "none"}, "notes_on_the_results": {"notes": ["The plasma frequency is 4.45 eV along b, 3.88 along c and 2.96 normal to the bc plane, with a root mean square of 3.81. On their own k-mesh, these sums have 0.34 states per eV and atom at the Fermi level.", "The resistivity times λ is 15.3 × 10⁻¹⁶ Ω m² along b, 15.6 at 7° from c and 26.6 at 7° from the normal to the bc plane, with a harmonic mean of 17.9."]}, "run_times": {"this_property": ["r²SCAN single point with band energies, 9 runs (11 atoms, 315 k-points): from 12 s (bands at 128 k-points) to 45 s (bands at 320 k-points) on 16 vCPUs (Intel Xeon), summing to 4.2 min.", "BoltzTraP2, band interpolation and Boltzmann transport, 4 runs (11 atoms): from 3 s (4 bands, 128 irreducible k-points) to 33 s (5 bands, 2,684 irreducible k-points) on 4 vCPUs (AMD EPYC), summing to 44 s.", "Together these used 71 vCPU-minutes."]}}